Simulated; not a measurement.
{"formula": "HfPd6In", "space_group": "P4/mmm", "property": "relaxed structure and formation energy", "method": {"name": "r²SCAN", "program": "dft", "known_error": "On alloys and other crystals with few anions or none in our tests, it missed measured formation enthalpies by 0.05 eV per atom and volumes by 1.5% on average. Its competing phases and elements may have used any of our builds. Put on one zero, their energies agreed within 0.13 meV per atom in nine of ten, but about one magnetic run in fifty ended in another state."}, "notes": ["A learned potential took the relaxation's first steps, and DFT finished it. No distortion of lower symmetry was looked for, except any that an order of spins or orbitals brings, so the crystal may be unstable against one.", "The values with spin–orbit coupling rest on a further run, with no atom moved. All the others leave it out.", "The hull is built from a list of measured and predicted phases of these elements, in the same method. Most of those were relaxed by a learned potential and then loosely by DFT, which in a few left the potential's cell as it was.", "In our tests the cohesive energies of 22 transition metals missed by 0.4 eV per atom on average, and a compound carries its elements' errors in proportion.", "The states at the Fermi level are averaged over about 0.1 eV.", "A label such as Pd1 counts that element's sites, in the structure's order.", "The formation energy is relative to hcp Hf, fcc Pd (ferromagnetic in r²SCAN, unlike the real metal; the moments lower that metal by about 10 meV per Pd atom) and tetragonal In.", "Our list of phases has no other structure of this formula, so none was compared."], "values": {"formation_energy_eV_per_atom": -0.72, "energy_above_hull_meV_per_atom": 0, "cohesive_energy_eV_per_atom": 4.89, "band_gap_eV": 0.0, "states_at_fermi_level_per_eV_per_atom": 0.23, "unenhanced_sommerfeld_coefficient_mJ_per_K2_per_mol_of_atoms": 0.54, "density_g_per_cm3": 12.17, "volume_Å3_per_atom": 15.9, "magnetic_order": "none", "formation_energy_with_spin_orbit_eV_per_atom": -0.717, "band_gap_with_spin_orbit_eV": 0.0, "states_at_fermi_level_with_spin_orbit_per_eV_per_atom": 0.24, "dimensions_of_bonding": 3, "is_polar": false, "nearest_neighbours_Å": {"Hf–Pd": 2.79, "Pd–Pd": 2.79, "Pd–In": 2.82}, "neighbours": {"Hf": "12 Pd (8 at 2.79 and 4 at 2.82 Å) [cuboctahedron]", "Pd1": "8 Pd at 2.79 Å and 4 Hf at 2.82 Å [cuboctahedron]", "Pd2": "4 In at 2.82 Å and 8 Pd at 2.85 Å [cuboctahedron]", "Pd3": "2 Hf at 2.79 Å, 8 Pd (2 at 2.79, 4 at 2.82 and 2 at 2.85 Å) and 2 In at 2.85 Å [cuboctahedron]", "In": "12 Pd (4 at 2.82 and 8 at 2.85 Å) [cuboctahedron]"}, "shortest_distances_of_other_pairs_Å": {"Hf–In": 3.99, "Hf–Hf": 3.99, "In–In": 3.99}, "lowest_mixture_of_other_formulas": [{"formula": "Hf2Pd9In", "space_group": "P4/mmm", "share_of_atoms": 0.75, "formation_energy_eV_per_atom": -0.78, "structure_is_from": "Alexandria"}, {"formula": "Pd3In", "space_group": "I4/mmm", "share_of_atoms": 0.25, "formation_energy_eV_per_atom": -0.503, "structure_is_from": "the Materials Project"}], "energy_above_that_mixture_meV_per_atom": -9}, "structure": {"cell": {"a": 3.993, "c": 7.978}, "sites": [["Hf", "1a", 0, 0, 0], ["Pd", "1c", 0.5, 0.5, 0], ["Pd", "1d", 0.5, 0.5, 0.5], ["Pd", "4i", 0, 0.5, 0.2451], ["In", "1b", 0, 0, 0.5]], "relaxed_in": "r²SCAN", "before_relaxation": {"source": "a calculated one from the Alexandria database", "space_group": "P4/mmm", "cell": {"a": 4.028, "c": 8.045}, "sites": [["Hf", "1a", 0, 0, 0], ["Pd", "1c", 0.5, 0.5, 0], ["Pd", "1d", 0.5, 0.5, 0.5], ["Pd", "4i", 0, 0.5, 0.2446], ["In", "1b", 0, 0, 0.5]]}}, "notes_on_the_results": {"notes": ["The relaxed crystal is itself among the listed phases, one from Alexandria.", "No lower state came from starting with parallel spins."]}, "run_times": {"relaxation_and_ground_state": ["The learned potential PET-MAD, first guess at the structure, which DFT may not use (8 atoms): 17 s on 4 vCPUs (AMD EPYC).", "r²SCAN single point, 5 runs (8 atoms): from 7 s (294 k-points, light settings) to 11 s (648 k-points) on 4 vCPUs (AMD EPYC), summing to 44 s.", "r²SCAN relaxation (8 atoms, 294 k-points, 4 steps): 12 s on 4 vCPUs (AMD EPYC).", "r²SCAN single point with band energies (8 atoms, 384 k-points, bands at 178 k-points): 15 s on 4 vCPUs (AMD EPYC).", "r²SCAN single point with density of states (8 atoms, 144 k-points, 1,152-point k-mesh for the density of states): 14 s on 4 vCPUs (AMD EPYC).", "r²SCAN+SOC single point with density of states (8 atoms, 144 k-points, 1,152-point k-mesh for the density of states): 21 s on 16 vCPUs (AMD EPYC).", "Together these used 12 vCPU-minutes."]}}